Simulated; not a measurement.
{"material": "amorphous Si oxynitride with 51% N", "nominal_atomic_percent": {"N": 31.34, "O": 30.11, "Si": 38.56}, "how_its_cells_were_made": "The learned potential PET-MAD-S 1.6 cooled 6 melts of about 98 atoms (starting temperature 3900 to 4500 K) at 85 to 99 K/ps, with its pressure corrected to DFT's, to 45% of their starting temperature, and then to 300 K in a few ps. VASP, in r²SCAN+rVV10 without spin, then relaxed each glass's atoms and volume at 0 K. Springs kept the hot anions from pairing. So fast a quench leaves more disorder than a real glass has, and the composition may really crystallise or unmix.", "cell": "Number 5 of 6. One cell's values scatter about the glass's.", "atoms_in_the_cell": {"N": 32, "O": 30, "Si": 39}, "structure": {"method": "A learned potential's quench, last relaxed in r²SCAN+rVV10 by our DFT code.", "cubic_cell_side_angstrom": 10.724, "positions_angstrom": {"N": [[7.48, 7.34, 7.86], [0.14, 4.44, 1.63], [2.78, 3.49, 2.35], [6.03, 10.03, 2.24], [4.22, 8.46, 3.5], [9.85, 2.74, 3.48], [9.25, 1.25, 0.83], [7.24, 8.21, 3.44], [0.91, 0.59, 7.57], [8.88, 5.86, 5.88], [4.35, 1.61, 2.9], [1.38, 1.61, 1.67], [9.2, 8.2, 9.79], [1.42, 3.73, 10.33], [8.91, 1.89, 8.2], [0.79, 6.42, 10.24], [2.28, 4.78, 7.73], [7.11, 2.51, 9.99], [8.24, 6.74, 1.3], [3.78, 4.2, 5.84], [6.01, 9.26, 7.97], [0.13, 10.35, 10.71], [6.18, 5.46, 10.31], [8.54, 5.29, 3.44], [8.6, 9.51, 1.37], [2.82, 2.42, 8.19], [1.61, 7.97, 3.65], [9.93, 1.58, 5.62], [10.14, 6.5, 7.87], [7.93, 10.44, 9.43], [4.93, 4.14, 8.69], [7.61, 0.65, 3.76]], "O": [[0.97, 3.81, 5.33], [0.01, 7.9, 1.37], [1.76, 1.61, 4.3], [0.1, 8.24, 5.92], [6.59, 1.88, 1.73], [4.86, 3.4, 0.62], [8.26, 3.71, 1.43], [2.37, 8.59, 0.18], [1.3, 6.25, 5.71], [0.18, 10.19, 2.74], [2.7, 6.57, 1.7], [0.98, 8.64, 8.77], [5.42, 7.7, 5.77], [6.26, 1.14, 7.64], [2.94, 8.56, 5.9], [3.76, 0.15, 7.4], [0.07, 3.27, 7.94], [3.62, 6.02, 4.12], [5.25, 4.18, 3.24], [5.55, 7.15, 1.66], [2.56, 0.05, 9.6], [4.84, 6.73, 7.99], [6.28, 5.3, 5.2], [8.13, 4.51, 7.93], [5.16, 10.23, 5.54], [7.74, 3.19, 5.04], [9.57, 4.4, 9.92], [3.5, 6.25, 10.07], [9.69, 7.79, 3.59], [6.6, 8.1, 10.31]], "Si": [[0.21, 8.54, 2.83], [8.63, 1.91, 4.47], [1.49, 9.64, 9.98], [5.87, 3.74, 10.1], [1.58, 7.97, 5.32], [8.37, 6.95, 3.04], [8.49, 6.06, 7.57], [4.78, 4.92, 4.62], [7.44, 8.75, 9.04], [5.91, 7.71, 7.3], [0.37, 2.43, 4.66], [3.08, 7.22, 3.12], [7.89, 2.27, 0.84], [9.22, 3.52, 8.61], [9.2, 8.02, 0.75], [0.08, 0.56, 1.44], [9.11, 10.45, 10.68], [7.68, 9.82, 2.8], [2.61, 1.83, 2.92], [6.69, 6.78, 0.52], [9.42, 4.11, 2.5], [3.74, 3.74, 7.57], [2.33, 6.97, 0.16], [10.64, 7.48, 9.15], [1.47, 3.3, 1.27], [4.42, 8.82, 5.16], [5.94, 0.87, 2.81], [5.32, 10.58, 7.19], [10.36, 6.68, 6.21], [0.19, 4.9, 10.7], [2.1, 4.74, 6.04], [5.69, 8.42, 2.67], [7.84, 4.84, 4.92], [10.33, 1.47, 7.28], [7.44, 1.25, 8.78], [4.82, 5.78, 9.27], [4.45, 3.25, 2.17], [1.6, 3.52, 8.66], [2.46, 0.77, 8.13]]}}, "density": {"method": "The volume that VASP's r²SCAN+rVV10 gave after the learned potential's quench.", "known_error": "It was 4% from the measured density (root mean square) in 45 oxide glasses and dense films.", "g_per_cm3": 2.72}, "thermal_conductivity": {"method": "Calculated by the harmonic theory of Allen and Feldman, in r²SCAN+rVV10 without spin, by our plane-wave PAW DFT code. That relaxed the cell's atoms again at its volume, to 0.003 eV/Å, and found its force constants by perturbation theory, at 500 eV and Γ. They were interpolated to 4×4×4 wavevectors, with the long-ranged forces of the Born charges. A mode's diffusivity sums its couplings to the others by the heat flux, and we gave that sum's delta function a Gaussian's standard deviation of 1.7 meV, which is four spacings of the lower half of the modes. The modes have Bose–Einstein statistics, and the structure is frozen at every temperature. Anharmonicity, the long free paths of sound waves, any electrons' heat and a film's interfaces are left out.", "known_error": "It usually reads low, and it failed its check on films. For about 55 bulk oxide glasses at room temperature, it gave a median 0.8 of the measured value, and 0.65 to 1.1 for eight in ten. About a quarter of those were measured as diffusivities, which we multiplied by our own heat capacities. For 19 oxide and nitride films the median was 0.8 too, but that range was 0.5 to 1.6, and it predicted the changes between one laboratory's films no better than assuming none. In–Zn and In–Ga–Zn oxides read 0.45 to 0.75, and no oxide of Hf or Zr could be checked. Other temperatures are nearly unchecked, and the cold values can be much lower still, as Si₃N₄'s was at 100 K.", "cautions": ["Some of these results are doubtful; see the notes after them."], "at_300_k_w_per_m_k": 1.15, "along_x_y_and_z_at_300_k_w_per_m_k": [1.32, 1.07, 1.05], "by_temperature_w_per_m_k": {"100 K": 0.456, "150 K": 0.705, "200 K": 0.893, "250 K": 1.04, "300 K": 1.15, "400 K": 1.3, "500 K": 1.39, "600 K": 1.45}, "notes_on_the_results": {"cautions": ["In this cell, halving or doubling the Gaussian changes the value at 100 K by 11%."]}}, "dielectric_response": {"method": "Perturbation theory in r²SCAN+rVV10 by our DFT code, on a shifted 2×2×2 mesh, with the ions' part from the harmonic modes at Γ. One soft mode can dominate that part in a cell.", "known_error": "These weren't themselves checked against measurements. In 356 oxide cells both constants were a median 2% above those of a method in VASP, whose static constant erred by about 25% against measured oxides. That one was 1.6 to 1.8 times too high for five of nine films with much La or Zr, and only 0.4 to 0.6 of the four highest measured constants, those of Nb₂O₅, SrTa₂O₆, LaLuO₃ and a bismuth borate.", "electronic_dielectric_constant": 3.12, "static_dielectric_constant": 6.19, "mean_born_charges_e": {"N": -2.19, "O": -1.85, "Si": 3.22}}, "run_times": ["r²SCAN+rVV10 relaxation, perturbation theory with a field and Allen–Feldman sums in our DFT code (101 atoms): 417 s on 16 vCPUs (AMD EPYC)."]}